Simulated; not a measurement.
{"formula": "Cr2Pt9In", "space_group": "P4/mmm", "property": "relaxed structure and formation energy", "method": {"name": "r²SCAN", "program": "our DFT code", "known_error": "On magnetic metals in our tests, it missed measured formation enthalpies by 0.08 eV per atom and volumes by 2% on average. Its competing phases and elements may have used any of our builds. Put on one zero, their energies agreed within 0.13 meV per atom in nine of ten, but about one magnetic run in fifty ended in another state."}, "notes": ["A learned potential took the relaxation's first steps, and DFT finished it. No distortion of lower symmetry was looked for, except any that an order of spins or orbitals brings, so the crystal may be unstable against one.", "The values with spin–orbit coupling rest on a further run, with no atom moved and the spins started along c. All the others leave it out. In our tests on six compounds, our DFT code and VASP differed by 0.01 eV per atom on average in the coupling's effect on the formation energy.", "The hull is built from a list of measured and predicted phases of these elements, in the same method. Most of those were relaxed by a learned potential and then loosely by DFT, which in a few left the potential's cell as it was.", "In our tests the cohesive energies of 22 transition metals missed by 0.4 eV per atom on average, and a compound carries its elements' errors in proportion.", "The states at the Fermi level are averaged over about 0.1 eV.", "A label such as Pt1 counts that element's sites, in the structure's order.", "Our list of phases has no other structure of this formula, so none was compared.", "r²SCAN puts the magnetic metals Cr, Fe and Co too low in energy beside many of their compounds, so one that has been made can seem unstable, most of all where that element is among its competing phases. In our tests, the formation energies of CoSb, Co₂P, Zr₂Co, HfCo₂, FeGe, FeSi and Cr₃Si lay about 0.1 to 0.2 eV per atom above measured ones, but those of Pt's alloys with Cr or Fe (CrPt₃, FePt, FePt₃ and Fe₃Pt) lay about as far below.", "r²SCAN can give a metal moments that are too large, or that the real one lacks, and can choose the wrong order."], "caution": "Some of these results are doubtful; see the notes after them.", "values": {"formation_energy_eV_per_atom": -0.367, "energy_above_hull_meV_per_atom": 0, "cohesive_energy_eV_per_atom": 5.41, "band_gap_eV": 0.0, "states_at_fermi_level_per_eV_per_atom": 0.92, "unenhanced_sommerfeld_coefficient_mJ_per_K2_per_mol_of_atoms": 2.18, "density_g_per_cm3": 17.88, "volume_Å3_per_atom": 15.28, "magnetic_order": "antiferromagnetic", "kind_of_order_is_decided_in_this_method": false, "net_moment_μB_per_formula_unit": 0.0, "formation_energy_with_spin_orbit_eV_per_atom": -0.347, "band_gap_with_spin_orbit_eV": 0.0, "states_at_fermi_level_with_spin_orbit_per_eV_per_atom": 0.91, "dimensions_of_bonding": 3, "is_polar": false, "nearest_neighbours_Å": {"Pt–Pt": 2.74, "Cr–Pt": 2.75, "Pt–In": 2.78}, "neighbours": {"Cr": "12 Pt (8 at 2.75 and 4 at 2.78 Å) [cuboctahedron]", "Pt1": "4 In at 2.78 Å and 8 Pt at 2.86 Å [cuboctahedron]", "Pt2": "4 Cr at 2.75 Å and 8 Pt (4 at 2.75 and 4 at 2.78 Å) [cuboctahedron]", "Pt3": "8 Pt (4 at 2.74 and 4 at 2.75 Å) and 4 Cr at 2.78 Å [cuboctahedron]", "Pt4": "8 Pt (2 at 2.74, 4 at 2.78 and 2 at 2.86 Å), 2 Cr at 2.75 Å and 2 In at 2.86 Å [cuboctahedron]", "In": "12 Pt (4 at 2.78 and 8 at 2.86 Å) [cuboctahedron]"}, "shortest_distances_of_other_pairs_Å": {"Cr–Cr": 3.84, "In–In": 3.94, "Cr–In": 3.99}, "lowest_mixture_of_other_formulas": [{"formula": "CrPt3", "space_group": "Pm-3m", "share_of_atoms": 0.667, "formation_energy_eV_per_atom": -0.334, "structure_is_from": "the Materials Project"}, {"formula": "Pt3In", "space_group": "Pm-3m", "share_of_atoms": 0.333, "formation_energy_eV_per_atom": -0.433, "structure_is_from": "the Materials Project"}], "energy_above_that_mixture_meV_per_atom": 0}, "structure": {"cell": {"a": 3.938, "c": 11.821}, "sites": [["Cr", "2g", 0, 0, 0.3377], ["Pt", "1c", 0.5, 0.5, 0], ["Pt", "2e", 0, 0.5, 0.5], ["Pt", "2h", 0.5, 0.5, 0.3372], ["Pt", "4i", 0, 0.5, 0.1755], ["In", "1a", 0, 0, 0]], "relaxed_in": "r²SCAN", "before_relaxation": {"source": "a calculated one from the Alexandria database", "space_group": "P4/mmm", "cell": {"a": 3.955, "c": 11.915}, "sites": [["Cr", "2g", 0, 0, 0.3377], ["Pt", "1c", 0.5, 0.5, 0], ["Pt", "2e", 0, 0.5, 0.5], ["Pt", "2h", 0.5, 0.5, 0.3375], ["Pt", "4i", 0, 0.5, 0.177], ["In", "1a", 0, 0, 0]]}}, "notes_on_the_results": {"notes": ["The formation energy is relative to antiferromagnetic bcc Cr, fcc Pt and tetragonal In.", "The magnetic order is undecided, since the lowest states are too close to rank with confidence.", "In its magnetic order, a distortion shifts atoms by up to 0.03 Å, which is averaged out in the structure that is given."]}, "run_times": {"relaxation_and_ground_state": ["The learned potential PET-OMat, first guess at the structure, which DFT may not use (12 atoms): 13 s on 4 vCPUs (AMD EPYC).", "Our DFT code, r²SCAN single point, 3 runs (12 atoms, spin-polarised): from 10 s (50 k-points) to 32 s (256 k-points, light settings) on 4 vCPUs (AMD EPYC), summing to 60 s.", "Our DFT code, r²SCAN single point, 16 runs (spin-polarised): from 14 s (12 atoms, 486 k-points) to 3.3 min (48 atoms, 256 k-points) on 16 vCPUs (AMD EPYC), summing to 11 min.", "Our DFT code, r²SCAN relaxation, 3 runs (spin-polarised): from 21 s (12 atoms, 196 k-points, 5 steps) to 1.8 min (48 atoms, 60 k-points, 5 steps) on 16 vCPUs (AMD EPYC), summing to 2.8 min.", "Our DFT code, r²SCAN single point with band energies (48 atoms, 256 k-points, bands at 87 k-points, spin-polarised): 6.8 min on 16 vCPUs (AMD EPYC).", "Our DFT code, r²SCAN single point with density of states (48 atoms, 24 k-points, 192-point k-mesh for the density of states, spin-polarised): 1.7 min on 16 vCPUs (AMD EPYC).", "Our DFT code, r²SCAN+SOC single point with density of states (48 atoms, 24 k-points, 192-point k-mesh for the density of states): 7.5 min on 16 vCPUs (AMD EPYC).", "Together these used 8.0 vCPU-hours."]}}